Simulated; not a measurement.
{"formula": "C6HOF5", "space_group": "P2_1/c", "property": "band gap", "method": {"name": "HSE06, without phonons or spin–orbit coupling, but for the values that name the coupling", "program": "dft", "known_error": "In our tests on crystals of molecules or rare-gas atoms, HSE06's gap was 2 to 4.6 eV narrower than our G₀W₀'s and 3.8 narrower than one measured band gap, though 0.3 above one edge of absorption."}, "notes": ["HSE06's band edges were sought on its k-mesh, at points where the ground state's bands lie at or near their edges, and where its own levels pointed to a narrower gap. So a place that symmetry doesn't fix is usually taken from those bands, and is only rough.", "Coordinates of k are in the reciprocal axes of the conventional cell."], "structure": {"cell": {"a": 12.47, "b": 4.64, "c": 9.961, "beta": 103.83}, "sites": [["C", "4e", 0.1355, 0.0291, 0.4466], ["C", "4e", 0.1733, 0.2159, 0.5563], ["C", "4e", 0.2067, 0.678, 0.917], ["C", "4e", 0.2813, 0.1954, 0.633], ["C", "4e", 0.3148, 0.6948, -0.0057], ["C", "4e", 0.3542, -0.0084, 0.6042], ["H", "4e", 0.4834, 0.143, 0.7334], ["O", "4e", 0.4601, 0.532, 0.1784], ["F", "4e", 0.0327, 0.0493, 0.3705], ["F", "4e", 0.1063, 0.0868, 0.0889], ["F", "4e", 0.1714, 0.6404, 0.3123], ["F", "4e", 0.3173, 0.1217, 0.2382], ["F", "4e", 0.3829, 0.609, 0.4611]], "relaxed_in": "r²SCAN+rVV10", "starting_structure": "a measured one from the Crystallography Open Database"}, "values": {"band_gap_eV": 4.46, "gap_type": "indirect", "valence_top_at": "near k = (0, 0.44, 0)", "conduction_bottom_at": "Γ", "least_direct_gap_eV": 4.56, "least_direct_gap_at": "Γ", "band_gap_with_spin_orbit_eV": 4.46}, "ground_state": {"method": "r²SCAN+rVV10", "program": "dft", "energy_above_hull_meV_per_atom": 333, "band_gap_eV": 3.4, "magnetic_order": "none"}, "notes_on_the_results": {"notes": ["Spin–orbit coupling doesn't change the gap in r²SCAN on this structure, and so is taken not to change HSE06's.", "The remaining notes are on the crystal's structure and ground state.", "Its volume ends 10% smaller than in the measured structure from which it began. The calculation leaves out thermal and zero-point expansion."]}, "run_times": {"this_property": ["HSE06 single point with band energies (52 atoms, 12 k-points, bands at 7 k-points): 23 s on 16 vCPUs (AMD EPYC).", "r²SCAN single point, 2 runs (52 atoms): 4 s (18 k-points) and 18 s (72 k-points) on 16 vCPUs.", "r²SCAN single point with band energies, 3 runs (52 atoms, 18 k-points): from 19 s (bands at 16 k-points) to 27 s (bands at 61 k-points) on 16 vCPUs (Intel Xeon), summing to 70 s.", "r²SCAN+SOC single point with band energies (52 atoms, 18 k-points, with a search for the band edges over many further k-points): 29 s on 16 vCPUs (Intel Xeon).", "Together these used 38 vCPU-minutes.", "Of these, the runs added for a study of the band edges with spin–orbit coupling (methods run: r²SCAN, r²SCAN+SOC) used 32 vCPU-minutes.", "A calculation may also rest on runs that weren't added for it."]}}